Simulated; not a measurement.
{"formula": "C6H4CuNO2", "space_group": "Fdd2", "property": "orbital make-up of the electronic states", "method": {"name": "r²SCAN+rVV10, with Löwdin's projections of the states", "program": "our DFT code", "known_error": "In our tests on 61 crystals, our DFT code and VASP agreed within 0.05 eV on a centre and 1 point on a share nine times in ten, but another choice of orbitals often changes a share by 10 to 60% of itself, and typically moves a centre by 0.1 eV, or by 0.3 for an early metal's d and 0.7 for a metal's p."}, "notes": ["Our DFT code projects the states on free atoms' orbitals, made orthogonal by Löwdin's method, and our own script averages over energy, so counts and shares are approximate.", "A shell's centre is the mean energy of the middle 80% of its filled states, over all its element's atoms, and its marks are the means around their 10% and 90% points. Its count includes its share of the bonds, so a formally empty shell has one too.", "Energies are from the valence-band top, and states are counted down to −12 eV. A shell may have gaps between its marks, so its centre is a mean and needn't be a level. Weight in a distant band can pull a mark far out, and the centre too.", "The shares of the highest filled and the lowest empty state are means over any states that are degenerate with them. Those within 0.3 eV can differ, since a flatter band nearby can outweigh that state.", "The rest of the states lies in shells that aren't named, such as most elements' outer s, or in no orbital, as between the atoms. Most metals' empty p shells aren't projected on, so their neighbours' counts and shares take in part of that weight.", "The remaining notes are on the crystal's structure and ground state.", "r²SCAN binds monovalent Cu in oxides too weakly against divalent Cu and the metal, by about 0.1 eV for each Cu atom in our test against measurement. So it makes Cu₂O unstable against CuO and Cu, though the real one is stable.", "r²SCAN+rVV10 puts Cu's and Ag's filled d levels too high, so such a compound's gap is typically 0.6 to 1.1 eV too narrow, and can close."], "caution": "Some of these results are doubtful; see the notes after them.", "values": {"filled_shells": {"N 2p": {"electrons_per_atom": 3.2, "centre_eV": -6.26, "lower_mark_eV": -9.1, "upper_mark_eV": -3.6}, "H 1s": {"electrons_per_atom": 0.6, "centre_eV": -7.25, "lower_mark_eV": -10.1, "upper_mark_eV": -5.1}, "Cu 3d": {"electrons_per_atom": 9.6, "centre_eV": -1.52, "lower_mark_eV": -3.1, "upper_mark_eV": -0.9}, "C 2p": {"electrons_per_atom": 2.4, "centre_eV": -6.37, "lower_mark_eV": -9.6, "upper_mark_eV": -3.1}, "O 2p": {"electrons_per_atom": 4.7, "centre_eV": -4.88, "lower_mark_eV": -8.5, "upper_mark_eV": -2.2}}, "shares_within_0.3_eV_of_the_valence_band_top_percent": {"Cu 3d": 69, "O 2p": 11, "N 2p": 5, "C 2p": 2, "the rest": 13}, "shares_within_0.3_eV_of_the_conduction_band_bottom_percent": {"C 2p": 60, "N 2p": 19, "O 2p": 12, "Cu 3d": 4, "the rest": 5}, "shares_of_the_highest_filled_state_percent": {"Cu 3d": 67, "O 2p": 14, "N 2p": 5, "C 2p": 2, "the rest": 11}, "shares_of_the_lowest_empty_state_percent": {"C 2p": 61, "N 2p": 18, "O 2p": 13, "Cu 3d": 2, "the rest": 6}}, "structure": {"cell": {"a": 12.194, "b": 26.51, "c": 7.177}, "sites": [["N", "16b", 0.0821, 0.0677, 0], ["H", "16b", 0.0466, 0.111, 0.2319], ["H", "16b", 0.045, 0.1925, 0.0601], ["H", "16b", 0.1165, 0.0309, 0.7508], ["H", "16b", 0.1176, 0.1087, 0.5618], ["Cu", "16b", 0.1043, 0.009, 0.1356], ["C", "16b", 0.0622, 0.1124, 0.0836], ["C", "16b", 0.0621, 0.1575, 0.9872], ["C", "16b", 0.0838, 0.1571, 0.7964], ["C", "16b", 0.0863, 0.2052, 0.6872], ["C", "16b", 0.0999, 0.0672, 0.8147], ["C", "16b", 0.1018, 0.1108, 0.7099], ["O", "16b", 0.0508, 0.2448, 0.7581], ["O", "16b", 0.1237, 0.4508, 0.7728]], "relaxed_in": "r²SCAN+rVV10", "starting_structure": "a measured one from the Crystallography Open Database"}, "ground_state": {"method": "r²SCAN+rVV10", "program": "our DFT code", "energy_above_hull_meV_per_atom": 247, "magnetic_order": "none"}, "notes_on_the_results": {"notes": ["What a shell has below the lowest energy that is counted, as in the 2s bands of N, O and F, is left out, so its count can be short. That limit may run through a band here, so the marks and centres of H 1s may depend on it.", "The remaining notes are on the crystal's structure and ground state.", "Its volume ends 6% smaller than in the measured structure from which it began."]}, "run_times": {"this_property": ["Our DFT code, r²SCAN+rVV10 single point with density of states (56 atoms, 4×4×4 k-mesh, 9×9×9 k-mesh for the density of states): 4.1 min on 16 vCPUs (AMD EPYC)."]}}